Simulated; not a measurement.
{"formula": "V", "space_group": "Im-3m", "property": "relaxed structure and ground state", "method": {"name": "r²SCAN+D4", "program": "dft", "in_general": "The crystal is relaxed with density functional theory in a plane-wave PAW code, using r²SCAN+D4, with spin. That is r²SCAN, a meta-GGA functional, with the D4 correction for dispersion forces. DFT starts from a learned potential's guess (PET-MAD or PET-OMat) where that lies near the starting structure, and from the starting structure too where the guess goes far. A few collinear magnetic orders are tried wherever a moment survives, and the relaxation keeps the starting symmetry unless such an order lowers it. All this is at 0 K, for perfectly ordered crystals, without zero-point energy, spin–orbit coupling or a Hubbard U. D4 adds an attraction between pairs of atoms, whose strength goes by their elements, their numbers of neighbours and their estimated charges, and a term for triples. For many elements the pairs' strength can change abruptly with the number of neighbours, which put steps of up to 40 meV per atom in the energies of their measured crystals as we scaled the cells. Such steps turned up with Be, Na, Mg, K, Ca, Cr, Mn, Fe, Co, Ni, Rb, Sr, Tc, Ru, Pd, In, Sn, Cs, Ba, Eu, Re, Os, Tl and Pb, though seldom with some of them. Smaller ones, of up to about 7 meV per atom, also turned up with some of the other elements, most often Mo and W."}, "structure": {"cell": {"a": 2.976}, "sites": [["V", "2a", 0, 0, 0]], "relaxed_in": "r²SCAN+D4", "starting_structure": "a measured one from the Crystallography Open Database", "before_relaxation": {"space_group": "Im-3m", "cell": {"a": 3.026}, "sites": [["V", "2a", 0, 0, 0]]}}, "values": {"volume_Å3_per_atom": 13.18, "density_g_per_cm3": 6.42, "formation_energy_eV_per_atom": 0.0, "band_gap_eV": 0.0, "magnetic_order": "none"}, "measured": ["Measured at 300 K: a = 3.026 Å (Evans et al., Inorganic Chemistry, 2009; COD 4302557). The relaxed volume is 4.9% smaller."], "notes_on_the_results": {"notes": ["Relaxed V: space group Im-3m, 1 atom in the primitive cell, 13.18 Å³ per atom, 6.42 g/cm³", "Neighbours: V has 14 V (8 at 2.58 and 6 at 2.98 Å).", "Formation energy: 0.000 eV per atom, from bcc V (space group Im-3m).", "Magnetism: no moments.", "This is the lowest state found from four collinear starts. On the structure relaxed from parallel spins, rougher runs with fewer k-points give the states these energies in meV per V: parallel, −0.8; no moments, 0. With each relaxed and with the full k-points, none of them keeps its moments.", "Band gap (r²SCAN+D4): none, so it is a metal. The density of states at the Fermi level, averaged over about 0.1 eV, is 1.66 per eV per atom."]}, "run_times": {"this_calculation": ["r²SCAN+D4 single point, 5 runs: from 1 s (1 atom, 16×16×16 k-mesh, light settings) to 11 s (2 atoms, 2,048 k-points, spin-polarised, light settings) on 4 vCPUs (AMD EPYC), summing to 20 s.", "r²SCAN+D4 relaxation, 5 runs (1 atom, 4 steps): from 8 s (26×26×26 k-mesh) to 15 s (26×26×26 k-mesh, spin-polarised) on 4 vCPUs (AMD EPYC), summing to 67 s.", "r²SCAN+D4 single point with band energies (1 atom, 15×15×15 k-mesh, bands at 467 k-points): 2 s on 4 vCPUs (AMD EPYC).", "Together these used 5.9 vCPU-minutes."]}}